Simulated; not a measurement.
{"formula": "Ba2InGaO5", "space_group": "Imma", "property": "effective masses", "method": {"name": "r²SCAN without spin–orbit coupling or phonons, as the bare bands' conductivity masses, averaged over each edge's carriers at 300 K", "program": "The DFT code and BoltzTraP2 26.3.1", "known_error": "In our tests against HSE06 with spin–orbit coupling, r²SCAN's mean masses were 8% off for the electrons of 12 semiconductors and 13% off for the holes of nine, which were mostly too light."}, "notes": ["A carrier's mass is the harmonic mean over directions.", "The distance to the next band is the least at one k-point, among the states within 0.1 eV of the edge.", "Values are capped at 50 mₑ. A heavier mass is only rough, and the interpolation's noise can make it far too light.", "Coordinates of k are in the reciprocal axes of the conventional cell.", "The remaining notes are on the crystal's structure and ground state.", "The gap of an oxide of Zn, Cd, In or tetravalent Sn in r²SCAN is often half the real one."], "values": {"electron_mass_mₑ": 0.29, "electron_masses_by_direction_mₑ": {"along b": 0.28, "along c": 0.3, "along a": 0.3}, "electron_density_of_states_mass_mₑ": 0.29, "effective_density_of_conduction_states_at_300_K_per_cm3": 3.9e+18, "conduction_bottom_at": "Γ", "distance_to_the_next_conduction_band_eV": 1.81, "hole_mass_mₑ": 0.74, "hole_masses_by_direction_mₑ": {"along a": 0.41, "along c": 0.62, "along b": "over 50"}, "hole_density_of_states_mass_mₑ": 1.9, "effective_density_of_valence_states_at_300_K_per_cm3": 6.8e+19, "valence_top_at": "zone-boundary point k = (0, 1, 0)", "distance_to_the_next_valence_band_eV": 0.52}, "structure": {"cell": {"a": 5.939, "b": 15.535, "c": 6.136}, "sites": [["Ba", "8h", 0, 0.1191, 0.5057], ["In", "4a", 0, 0, 0], ["Ga", "4e", 0, 0.25, 0.0651], ["O", "4c", 0.25, 0.25, 0.25], ["O", "8g", 0.25, 0.0113, 0.25], ["O", "8h", 0, 0.1459, 0.9296]], "relaxed_in": "r²SCAN", "starting_structure": "a calculated one from the Materials Project"}, "ground_state": {"method": "r²SCAN", "program": "dft", "energy_above_hull_meV_per_atom": 0, "magnetic_order": "none"}, "notes_on_the_results": {"notes": ["The valence band comes within 0.02 eV of its top at Γ too.", "Holes, whose edge lies at the zone-boundary point k = (0, 1, 0): 0.41 mₑ along a, 0.62 along c and 20000 along b, with a harmonic mean of 0.74. Their band comes within 0.02 eV of that edge at Γ, where the gap counts as direct. Their density-of-states mass, with all bands and valleys, is 1.93 mₑ. At the edge's own wavevector, the next band lies 0.60 eV lower. Among the states within 0.1 eV of the edge, that vertical distance falls to about 0.52 eV.", "The remaining notes are on the crystal's structure and ground state.", "The crystal's relaxation began in space group Ima2 with 18 atoms in the primitive cell, and ended within 0.03 Å of the higher symmetry of space group Imma."]}, "run_times": {"this_property": ["r²SCAN single point with band energies, 6 runs (18 atoms, 32 k-points): from 9 s (bands at 40 k-points) to 45 s (bands at 320 k-points) on 16 vCPUs, summing to 3.2 min.", "r²SCAN single point with band energies (18 atoms, 32 k-points, bands at 1 k-point): 16 s on 4 vCPUs (AMD EPYC).", "BoltzTraP2, band interpolation and Boltzmann transport (18 atoms, 2 bands, 541 irreducible k-points): 14 s on 4 vCPUs (AMD EPYC).", "Together these used 53 vCPU-minutes."]}}